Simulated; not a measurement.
{"formula": "TiO(SO4)·H2O", "space_group": "P2_12_12_1", "property": "Bader charges", "method": {"name": "r²SCAN, with Bader's analysis of the density", "program": "our DFT code", "known_error": "In our tests on over 100 crystals, our DFT code's and VASP's mean charges of an element differed by 0.01 e in the median, and by about 0.3 e at most, in perchlorates, where our DFT code's match a calculation with all the electrons."}, "notes": ["Sites are numbered by element in the order of the structure's list, and are given only where an element's atoms differ by 0.05 e or more.", "A Bader charge is not an oxidation state: in a salt it's usually smaller, and in an alloy it also counts how the atoms share the space.", "Our own script averages the atoms' charges, and gives any maximum of the density on a bond between two like atoms of a non-metal or metalloid to those atoms.", "The remaining notes are on the crystal's structure and ground state.", "In a wide-gap oxide of Ti, V, Nb, Ta, Mo or W, the gap in r²SCAN is typically 0 to 15% below the measured edge of absorption, by our tests."], "values": {"mean_charges_e": {"Ti": 2.41, "H": 0.66, "S": 4.12, "O": -1.31}, "charges_of_unlike_sites_e": {"O1": -1.4, "O2": -1.03, "O3": -1.41, "O4": -1.4, "O5": -1.24, "O6": -1.37}, "mean_basin_volumes_Å3": {"Ti": 7.0, "H": 1.8, "S": 3.4, "O": 15.6}}, "structure": {"cell": {"a": 5.1, "b": 8.654, "c": 9.822}, "sites": [["Ti", "4a", 0.2437, 0.2114, 0.3794], ["H", "4a", 0.0727, 0.0752, 0.9502], ["H", "4a", 0.1143, 0.9274, 0.4689], ["S", "4a", 0.2334, 0.5847, 0.3241], ["O", "4a", 0.0342, 0.1374, 0.2108], ["O", "4a", 0.0399, 0.7321, 0.0212], ["O", "4a", 0.0728, 0.337, 0.738], ["O", "4a", 0.2193, 0.3876, 0.9685], ["O", "4a", 0.2348, 0.0226, 0.9256], ["O", "4a", 0.251, 0.5845, 0.7922]], "relaxed_in": "r²SCAN", "starting_structure": "a calculated one from the Materials Project"}, "ground_state": {"method": "r²SCAN", "program": "our DFT code", "energy_above_hull_meV_per_atom": 0, "magnetic_order": "none"}, "run_times": {"this_property": ["Our DFT code, r²SCAN single point with Bader charges (40 atoms, 90 k-points): 26 s on 16 vCPUs (AMD EPYC)."]}}